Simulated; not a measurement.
{"step": "OSiO* → SiO* + O*", "face": "Al₃Ta(110)", "about": "Part of a survey of atoms and small clusters of C, B, Si and P, some with N or O, which a precursor or co-reactant might leave in the thermal atomic layer deposition of Al3Ta on itself. The slab was cut from the crystal at rev-vdW-DF2's lattice (a = 3.846, c = 8.550 Å), and is 8.1 Å thick, with its lowest 57% of atoms held and Al outermost. In rev-vdW-DF2 it had the lowest surface energy of 23 endings of 9 low-index faces that aren't polar, each in its smallest cell, at chemical potentials midway between those of the film's equilibria with its two neighbouring solids. In rev-vdW-DF2's tests of this slab with Cl, CO and an adatom, a finer k-mesh than the energies' moved an energy of adsorption by up to 0.01 eV (0.7%), a wider cell (where the site was the same) by 0.01 eV (0.6%), and more held layers by 0.04 eV (2.3%), where the percentages are of those energies' mean size.", "method": "Plane-wave PAW DFT in our DFT code. rev-vdW-DF2 made the structures and vibrations, from starts that learned potentials proposed, and r²SCAN+rVV10, optB88-vdW and RPBE are single points on those structures. optB88-vdW is close kin to rev-vdW-DF2, so their agreement shows little, and RPBE has no dispersion, so it binds large fragments too weakly. A star marks what is adsorbed. Each fragment is alone in its cell on a clean face, where a film that grows is crowded and rough. Energies are electronic, with no zero-point energy unless they say so. The slab is Al66Ta18, with its lowest 48 atoms held, in a cell of 1.40 nm² by 22.5 Å, with a dipole correction. Its k-mesh is 2×2 shifted for structures and 3×3 for energies, which are extrapolated from a Gaussian smearing of 0.2 eV. Each energy had a search for lower electronic states. rev-vdW-DF2's also tested for a magnet, and the other methods have spin only where it found one. Wavenumbers are with the slab held still, so by the reduced mass the stretch of a bond to one of its atoms is too low, by up to about half where that atom is much the lighter. Reactants and products are each at their lowest found, and apart, from runs that aren't among those timed here. Atoms count as bonded within 1.22 times the sum of their covalent radii plus 0.1 Å, and hollows of different stacking aren't told apart.", "search": "The learned potential PET-MAD began 18 scans and 40 guesses with the bonds half made, and refined the lowest, which it also tried at 24 other places. Another learned potential climbed from 32 copies of the lowest tops. DFT tried 2 of the lowest paths, and a lower one may exist. Moves between sites and conformers are taken to be faster than the step. One calculator jumped between all these structures, which is the likely cause of any warning on its trajectory's energy.", "known_errors": ["Against 15 barriers of small molecules on Ru, Rh, Ir and NiAl, derived from measurements (three are those of functionals that match molecular beams, one of them RPBE), the mean absolute error was 0.41 eV (46% of the mean size) in rev-vdW-DF2, 0.50 (55%) in r²SCAN+rVV10, 0.35 (39%) in optB88-vdW and 0.16 (18%) in RPBE. On average rev-vdW-DF2 put the 7 from the gas 0.56 eV (77%) too low, the 5 splittings on the surface 0.29 eV (31%) too low and the 3 recombinations 0.28 eV (22%) too high. In rev-vdW-DF2, 29 differences between them of over 0.2 eV (0.87 on average) were 58% off, and 86% had the right sign. So rev-vdW-DF2 missed our pass mark (0.2 eV and 25%, with differences under 50% off and 85% right in sign). RPBE met it. Trends between faces are barely tested. No measured case had a halogen, a precursor or a large ligand, or was on Mo or a silicide.", "No measured case had B, Si, P, a bare cluster or a C–C scission, and the error in an energy of formation grows with each atom.", "A random 162 steps were searched again on PET-MAD alone, about three times as hard and from another seed. In rev-vdW-DF2 its top was over 0.1 eV lower (about 14% of a typical barrier) in 24, and that much higher in 11. Only 10 of the lower ones were converged saddles that lead to the products, and those were at most 0.5 eV lower.", "As a test of the program alone, VASP made r²SCAN+rVV10 single points on the same structures for 1099 steps of smaller fragments without spin. Its barriers differed from our DFT code's by a mean 0.004 eV (0.6% of their mean size), and by at most 0.03."], "outcome": "On the lowest proposed path DFT couldn't converge this step's saddle, so the barrier is only an estimate, which may be too high or too low. The top is no stationary point: DFT relaxed it with its reacting coordinates held where PET-MAD's path was highest, and with springs on any other bond within the adsorbate that was about to part. ", "reaction_energy_eV": {"rev-vdW-DF2": 0.62, "r²SCAN+rVV10": 0.78, "optB88-vdW": 0.57, "RPBE": 0.84, "range": "0.27 eV, 38% of their mean size (0.21 eV without RPBE)", "signs": "agree"}, "in_rev-vdW-DF2": {"apart": {"OSiO*": "O to 1 Al (×2); Si to 3 Al and 1 Ta", "O*": "O to 2 Al and 1 Ta", "SiO*": "O to 2 Al; Si to 3 Al and 1 Ta"}, "at_the_top": {"bonds_to_the_slab_Å": {"O1–Al(s)": [1.86, 1.91], "Si2–Ta(s)": [2.58], "Si2–Al(s)": [2.65, 2.69, 2.76], "O3–Al(s)": [1.75, 1.78]}, "own_bonds_Å": {"O1–Si2": 1.8}, "bader_charge_e": -3.21, "bader_charges_e": {"O1": -1.74, "Si2": 0.18, "O3": -1.64}, "work_function_eV": {"clean": 4.01, "with_it": 4.25}, "d_band_centre_of_the_bonded_atoms_when_clean_eV": 0.47, "largest_move_of_a_slab_atom_Å": 1.22, "wavenumbers_cm-1": "117i 174 211 229 361 424 450 508 656", "structure_Å": "O1 0.00 0.00 1.21; Si2 1.28 1.23 0.92; O3 2.50 -0.91 1.34; Al(s) -1.47 -0.45 0.07; Al(s) 0.97 -1.51 0.74; Ta(s) 2.52 1.64 -1.30; Al(s) -0.22 1.66 -1.27; Al(s) 1.12 3.76 0.13; Al(s) 3.77 -0.60 0.13"}}, "notes": ["In rev-vdW-DF2, r²SCAN+rVV10, optB88-vdW, RPBE the top lies below the reactants or the products, so the barrier is only the rise to the higher of those."], "notes_on_the_results": {"doubts": ["The top moves an atom of the slab by 1.22 Å, so it doesn't simply lie on the face as that was cut."]}, "run_times": ["a search for a fragment's poses with the learned potential PET-MAD (87 atoms): 418 s on 16 vCPUs (AMD EPYC).", "a search for a step's saddles with the learned potential PET-MAD (87 atoms): 405 s on 16 vCPUs (AMD EPYC).", "rev-vdW-DF2 search for a saddle and its ends in our DFT code, with the learned potential PET-MAD choosing the steps (87 atoms): 850 s on 16 vCPUs (AMD EPYC).", "rev-vdW-DF2 relaxation of a slab in our DFT code (84 atoms): 35 s on 16 vCPUs (AMD EPYC).", "rev-vdW-DF2 single point on a slab in our DFT code, with a search for lower electronic states, 3 runs (84 to 87 atoms): 15 to 444 s each on 16 vCPUs (AMD EPYC, Intel Xeon).", "r²SCAN+rVV10 single point on a slab in our DFT code, with a search for lower electronic states, 2 runs (84 to 87 atoms): 89 to 207 s each on 16 vCPUs (AMD EPYC, Intel Xeon).", "optB88-vdW single point on a slab in our DFT code, with a search for lower electronic states, 2 runs (84 to 87 atoms): 43 to 107 s each on 16 vCPUs (AMD EPYC, Intel Xeon).", "RPBE single point on a slab in our DFT code, with a search for lower electronic states, 2 runs (84 to 87 atoms): 25 to 30 s each on 16 vCPUs (AMD EPYC).", "searches for saddles and their ends with a learned potential, and not DFT (87 atoms): 10 s on one shared H100.", "rev-vdW-DF2 force constants of an adsorbate by finite differences in our DFT code (87 atoms): 212 s on 16 vCPUs (AMD EPYC)."]}